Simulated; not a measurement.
{"formula": "Rb2NdPuTe4", "space_group": "P2/m", "property": "refractive index and optical absorption", "method": {"name": "r²SCAN+rVV10 by independent particles, moved to HSE06's gap, without excitons, local fields, phonons or spin–orbit coupling", "program": "our DFT code", "known_error": "We have no test on magnets or with 4f electrons held in the core, and in our tests on 54 other crystals with direct gaps over 1.2 eV, it missed the refractive index measured below the gap by 3% on average."}, "notes": ["Spin–orbit coupling, which is left out, splits a partly filled f shell, and may change the gap and this spectrum markedly.", "The onsets share the error of HSE06's gap. We have no test on such magnets, and in our tests on four magnetic dioxides of actinides HSE06 missed the measured gap by 0.3 eV on average.", "The remaining notes are on the crystal's structure and ground state.", "Nd is calculated as trivalent, with its 4f electrons held in the core, so their moment and levels are left out. Its PAW file is pslibrary's, regenerated with an added f projector that was set by agreement with VASP.", "A partly filled 5f shell has several states in r²SCAN, and a calculation can end in one that is up to 0.1 eV per atom above the lowest, with another gap and another ranking of the magnetic orders.", "Spin–orbit coupling, which is left out, splits the 5f bands of plutonium, and may change the band gap markedly.", "With moments on an open 5f shell, the gap in r²SCAN+rVV10 was typically one to two thirds of HSE06's in our tests, both without spin–orbit coupling, which may narrow them.", "r²SCAN+rVV10 can choose the wrong magnetic order, or give one to a crystal that really has none."], "caution": "Some of these results are doubtful; see the notes after them.", "values": {"refractive_index_at_long_wavelengths": 2.4, "electronic_permittivity": 5.77, "refractive_index_at_589_nm": 2.69, "refractive_index_at_589_nm_by_polarisation": {"nearly perpendicular to the ab plane": 2.44, "at 3° from a": 2.8, "along b": 2.81}, "birefringence_at_long_wavelengths": 0.194, "birefringence_at_589_nm": 0.37, "abbe_number": null, "onset_of_direct_absorption_at_1_per_μm_eV": 2.14, "onset_above_band_gap_eV": 0.24, "onset_of_direct_absorption_at_10_per_μm_eV": 3.0, "direct_absorption_at_589_nm_per_μm": 0.66, "efficiency_of_an_ideal_solar_cell_0.5_μm_thick_by_direct_absorption_percent": 17.0}, "structure": {"cell": {"a": 8.008, "b": 4.601, "c": 8.821, "beta": 107.58}, "sites": [["Rb", "1a", 0, 0, 0], ["Rb", "1e", 0.5, 0.5, 0], ["Nd", "1f", 0, 0.5, 0.5], ["Pu", "1g", 0.5, 0, 0.5], ["Te", "2m", 0.237, 0, 0.7072], ["Te", "2n", 0.2664, 0.5, 0.2949]], "relaxed_in": "r²SCAN+rVV10", "starting_structure": "a calculated one from the Alexandria database"}, "ground_state": {"method": "r²SCAN+rVV10", "program": "our DFT code", "energy_above_hull_meV_per_atom": 0, "magnetic_order_without_4f_moments": "antiferromagnetic", "kind_of_order_is_decided_in_this_method": false}, "notes_on_the_results": {"notes": ["Every transition is moved up by 0.96 eV, which makes the least direct gap 1.91 eV, as in HSE06. That is also its band gap, to within 0.02 eV.", "The transition across r²SCAN+rVV10's least direct gap is forbidden or nearly so: its Kane energy 2|p|²/m is under 0.01 eV. The first transition at that point whose mean Kane energy is 1 eV or more lies 2.65 eV higher.", "Some polarisation reaches 1 per μm at 2.07 eV, and at 2.62 eV all of them do, a spread of 0.54 eV. The first polarisation lies along b and the last nearly perpendicular to the ab plane, 90° apart. In between, the strongest absorption falls back to 0.67 per μm, at 2.33 eV.", "Up to 9 eV, the mean ε₂, smoothed by 0.1 eV, has peaks of 0.40 at 2.2 eV, 7.0 at 3.7 eV and 8.3 at 6.2 eV.", "Light of 589 nm lies above the direct gap, so the index there is the real part of a complex one, which we haven't tested and which can change fast with the wavelength. The mean index rises by 0.2792 from 656 to 486 nm, for an Abbe number of 6.1, which doesn't count, since the crystal absorbs at or near those wavelengths.", "Sunlight (AM1.5G) offers 17.0 mA/cm² above the band gap of 1.90 eV, of which a film 500 nm thick on a mirror, with no reflection at its front, absorbs 11.6. With only the radiative loss of a perfect absorber with that gap, a film's efficiency would be 17.0%. That is as uncertain as the absorption near the edge.", "The shift exceeds the gap that it corrects, so the strength of the absorption near the edge is uncertain. Where that absorption is strong, the index is uncertain too, even at long wavelengths. In a magnet one shift for all transitions is crude, and those within an ion's own shell, which colour many such crystals, are missing. With Pu, spin–orbit coupling could lower the edge by anything from almost nothing to about 1.2 eV, and no value from this spectrum is corrected for that. If p, d or f levels of Pu and Te form a band edge, spin–orbit coupling mixes them, which can brighten a weak or forbidden transition, though not one that parity forbids, and can shrink the spread between polarisations. The 4f electrons of Nd are held in the core, so every transition from or to them is missing, and the real crystal can absorb light below these onsets. r²SCAN+rVV10 misplaces the f levels of Pu, so the transitions from or to them are unreliable.", "The remaining notes are on the crystal's structure and ground state.", "The ground state's moments on plutonium are the spins alone, without the orbital moments that spin–orbit coupling brings. The real moments on plutonium, and their order, may be quite different, or they may vanish."]}, "run_times": {"this_property": ["Our DFT code, HSE06 single point with band energies, 2 runs (16 atoms, 20 k-points, bands at 8 k-points, spin-polarised): 15 to 18 min each on 32 vCPUs (AMD EPYC).", "Our DFT code, PBEsol+U single point, 2 runs (16 atoms, 6 k-points, spin-polarised): 9 to 31 s each on 4 vCPUs (AMD EPYC).", "Our DFT code, PBEsol+U search for the lowest filling of the orbitals (16 atoms, 6 k-points, spin-polarised, light settings): 96 s on 4 vCPUs (AMD EPYC).", "Our DFT code, r²SCAN+rVV10 single point with independent-particle optics, 2 runs (16 atoms, 64 k-points, spin-polarised): 2.1 min (1 k-point for the optics, 62 empty bands) and 70 min (138 empty bands, k·p interpolation between the k-points) on 16 vCPUs (Intel Xeon).", "Together these used 37 vCPU-hours."]}}